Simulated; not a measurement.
{"formula": "Ba2In2O5", "space_group": "C2/c", "property": "orbital make-up of the electronic states", "method": {"name": "r²SCAN, with Löwdin's projections of the states", "program": "our DFT code", "known_error": "In our tests on 61 crystals, our DFT code and VASP agreed within 0.05 eV on a centre and 1 point on a share nine times in ten, but another choice of orbitals often changes a share by 10 to 60% of itself, and typically moves a centre by 0.1 eV, or by 0.3 for an early metal's d and 0.7 for a metal's p."}, "notes": ["Our DFT code projects the states on free atoms' orbitals, made orthogonal by Löwdin's method, and our own script averages over energy, so counts and shares are approximate.", "A shell's centre is the mean energy of the middle 80% of its filled states, over all its element's atoms, and its marks are the means around their 10% and 90% points. Its count includes its share of the bonds, so a formally empty shell has one too.", "What a shell has below the lowest energy that is counted, as in the 2s bands of N, O and F, is left out, so its count can be short.", "Energies are from the valence-band top, and states are counted down to −12 eV, or −17 for Ba 5p and In 5s. A shell may have gaps between its marks, so its centre is a mean and needn't be a level. Weight in a distant band can pull a mark far out, and the centre too.", "The shares of the highest filled and the lowest empty state are means over any states that are degenerate with them. Those within 0.3 eV can differ, since a flatter band nearby can outweigh that state.", "The empty d shell of Ba is projected on for the shares, and not for the counts.", "The d shell of Ba is wide enough to take in part of the neighbours' states, so its weight in the filled states can be too high.", "These states are calculated without spin–orbit coupling, which would split Ba 5p and In 5p.", "The remaining notes are on the crystal's structure and ground state.", "The gap of an oxide of Zn, Cd, In or tetravalent Sn in r²SCAN is often half the real one."], "caution": "Some of these results are doubtful; see the notes after them.", "structure": {"cell": {"a": 10.415, "b": 5.986, "c": 10.404, "beta": 113.13}, "sites": [["Ba", "4c", 0.25, 0.25, 0], ["Ba", "4e", 0, 0.2306, 0.25], ["In", "8f", 0.1385, 0.2297, 0.6383], ["O", "4a", 0, 0, 0], ["O", "4d", 0.25, 0.25, 0.5], ["O", "4e", 0, 0.7479, 0.25], ["O", "8f", 0.2011, 0.445, 0.2052]], "relaxed_in": "r²SCAN", "starting_structure": "a calculated one from the Materials Project"}, "values": {"filled_shells": {"Ba 5p": {"electrons_per_atom": 5.9, "centre_eV": -10.78, "lower_mark_eV": -11.0, "upper_mark_eV": -10.0}, "In 5s": {"electrons_per_atom": 0.6, "centre_eV": -5.0, "lower_mark_eV": -6.5, "upper_mark_eV": -3.2}, "In 5p": {"electrons_per_atom": 0.8, "centre_eV": -2.86, "lower_mark_eV": -6.3, "upper_mark_eV": -1.4}, "O 2p": {"electrons_per_atom": 5.1, "centre_eV": -1.6, "lower_mark_eV": -4.0, "upper_mark_eV": -0.5}}, "shares_within_0.3_eV_of_the_valence_band_top_percent": {"O 2p": 94, "Ba 5d": 1, "In 5p": 1, "the rest": 4}, "shares_within_0.3_eV_of_the_conduction_band_bottom_percent": {"In 5s": 32, "O 2p": 12, "Ba 5d": 8, "In 5p": 4, "the rest": 43}, "shares_of_the_highest_filled_state_percent": {"O 2p": 93, "the rest": 6}, "shares_of_the_lowest_empty_state_percent": {"In 5s": 34, "Ba 5d": 8, "O 2p": 7, "In 5p": 4, "the rest": 47}}, "ground_state": {"method": "r²SCAN", "program": "our DFT code", "energy_above_hull_meV_per_atom": 34, "magnetic_order": "none"}, "notes_on_the_results": {"notes": ["The highest energy at which Ba 5p holds most of the states is −10.42 eV, and the next band begins 4.10 eV above that.", "The rest of the states lies in shells that aren't named, such as most elements' outer s, or in no orbital, as between the atoms. At the conduction-band bottom it is so large that the named shells are a poor description. Most metals' empty p shells aren't projected on, so their neighbours' counts and shares take in part of that weight.", "The remaining notes are on the crystal's structure and ground state.", "Another structure of this formula, one from the Materials Project in space group Ima2, lies 33 meV per atom below the crystal."]}, "run_times": {"this_property": ["Our DFT code, r²SCAN single point with density of states, 2 runs (18 atoms, 5×5×5 k-mesh, 11×11×11 k-mesh for the density of states): 57 to 66 s each on 16 vCPUs (AMD EPYC).", "Of these, the runs added for the analysis of the shells (methods run: r²SCAN) used 15 vCPU-minutes.", "Of these, the runs added for the analysis of the band edges (methods run: r²SCAN) used 18 vCPU-minutes.", "A calculation may also rest on runs that weren't added for it."]}}